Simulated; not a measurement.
{"formula": "RbInUBr6", "space_group": "P-31c", "property": "Bader charges", "method": {"name": "r²SCAN+U (U = 1 eV on uranium), with Bader's analysis of the density", "program": "our DFT code", "known_error": "In our tests on over 100 crystals, our DFT code's and VASP's mean charges of an element differed by 0.01 e in the median, and by about 0.3 e at most, in perchlorates, where our DFT code's match a calculation with all the electrons."}, "notes": ["A Bader charge is not an oxidation state: in a salt it's usually smaller, and in an alloy it also counts how the atoms share the space.", "Our own script averages the atoms' charges, and gives any maximum of the density on a bond between two like atoms of a non-metal or metalloid to those atoms.", "The values leave out spin–orbit coupling.", "The remaining notes are on the crystal's structure and ground state.", "The ground state's moments on uranium are the spins alone, without the orbital moments that spin–orbit coupling brings. The real moments on uranium, and their order, may be quite different, or they may vanish.", "In our tests on UO₂, CeO₂ and CeF₃, the gap in r²SCAN+U was about 1 to 3 eV too narrow (against the measured gaps in Chen and Kaltsoyannis, J. Phys. Chem. C 126, 11426, 2022; Lukens et al., Chemical Science, 2023; and Itoh et al., Journal of Luminescence, 2009).", "With spin–orbit coupling a gap in r²SCAN+U is usually too narrow, so it needn't be nearer the real one than the gap without.", "r²SCAN+U can choose the wrong magnetic order, or give one to a crystal that really has none."], "caution": "The crystal's structure or ground state is in some doubt; see the notes after the results.", "values": {"mean_charges_e": {"Rb": 0.88, "In": 0.77, "U": 2.26, "Br": -0.65}, "mean_basin_volumes_Å3": {"Rb": 30.7, "In": 32.6, "U": 20.4, "Br": 43.8}}, "structure": {"cell": {"a": 8.071, "c": 13.545}, "sites": [["Rb", "2b", 0, 0, 0], ["In", "2c", "1/3", "2/3", 0.25], ["U", "2d", "2/3", "1/3", 0.25], ["Br", "12i", 0.0442, 0.3901, 0.6309]], "relaxed_in": "r²SCAN+U (U = 1 eV on uranium)", "starting_structure": "a calculated one from the Alexandria database"}, "ground_state": {"method": "r²SCAN+U", "program": "our DFT code", "energy_above_hull_meV_per_atom": 65, "magnetic_order": "ferromagnetic", "kind_of_order_is_decided_in_this_method": false}, "notes_on_the_results": {"notes": ["The basins leave out 9% of the cell, where the density is under 0.001 electrons per bohr³.", "The remaining notes are on the crystal's structure and ground state.", "The magnetic order is undecided, since the lowest states are too close to rank with confidence. The spins lie 8.1 Å or more apart and hardly couple, so they would be paramagnetic at all but the lowest temperatures."]}, "run_times": {"this_property": ["Our DFT code, r²SCAN+U single point with Bader charges (18 atoms, 75 k-points, spin-polarised): 25 s on 16 vCPUs (Intel Xeon)."]}}